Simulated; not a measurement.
{"formula": "K3Tb2DyO6", "space_group": "C2/m", "property": "refractive index and optical absorption", "method": {"name": "r²SCAN by independent particles, moved to HSE06's gap, without excitons, local fields, phonons or spin–orbit coupling", "program": "our DFT code", "known_error": "We have no test with 4f electrons held in the core, and in our tests on 54 other crystals with direct gaps over 1.2 eV, it missed the refractive index measured below the gap by 3% on average."}, "notes": ["The 4f electrons of Tb and Dy are held in the core, so every transition from or to them is missing, and the real crystal can absorb light below these onsets.", "Coordinates of k are in the reciprocal axes of the conventional cell.", "The remaining notes are on the crystal's structure and ground state.", "Tb and Dy are calculated as trivalent, with their 4f electrons held in the core, so those moments and levels are left out. Their PAW files are pslibrary's, regenerated with an added f projector that was set by agreement with VASP.", "Tb's filled 4f level can really lie above the anions' bands, and narrow the gap greatly.", "The gap in r²SCAN is usually too narrow, unless a real 4f level lies inside it."], "structure": {"cell": {"a": 6.009, "b": 10.407, "c": 6.515, "beta": 107.9}, "sites": [["K", "2a", 0, 0, 0], ["K", "4g", 0, 0.3336, 0], ["Tb", "4h", 0, 0.1667, 0.5], ["Dy", "2d", 0, 0.5, 0.5], ["O", "4i", 0.2306, 0, 0.6869], ["O", "8j", 0.2282, 0.3341, 0.6869]], "relaxed_in": "r²SCAN", "starting_structure": "a calculated one from the Alexandria database"}, "values": {"refractive_index_at_long_wavelengths": 1.81, "electronic_permittivity": 3.28, "refractive_index_at_589_nm": 1.84, "refractive_index_at_589_nm_by_polarisation": {"perpendicular to the ab plane": 1.78, "along a": 1.86, "along b": 1.86}, "birefringence_at_long_wavelengths": 0.075, "birefringence_at_589_nm": 0.081, "abbe_number": 42, "onset_of_direct_absorption_at_1_per_μm_eV": 5.68, "onset_above_band_gap_eV": 0.2, "onset_of_direct_absorption_at_10_per_μm_eV": 5.82, "direct_absorption_at_589_nm_per_μm": 0, "efficiency_of_an_ideal_solar_cell_0.5_μm_thick_by_direct_absorption_percent": 0.0}, "ground_state": {"method": "r²SCAN", "program": "our DFT code", "energy_above_hull_meV_per_atom": 0, "magnetic_order_without_4f_moments": "none"}, "notes_on_the_results": {"notes": ["Every transition is moved up by 1.05 eV, which makes the least direct gap 5.62 eV, as in HSE06. The band gap in HSE06 is 5.49 eV, and without phonons nothing is absorbed between the two.", "The transition across r²SCAN's least direct gap, at the zone-boundary point k = (0.5, 0.5, −0.5), is forbidden or nearly so: its Kane energy 2|p|²/m is under 0.01 eV. The first transition at that point whose mean Kane energy is 1 eV or more lies 0.10 eV higher.", "Up to 13 eV, the mean ε₂, smoothed by 0.1 eV, has 6 peaks, of which the lowest in energy and the most prominent are 3.0 at 7.0 eV, 3.0 at 8.3 eV, 4.0 at 10.1 eV and 4.1 at 11.7 eV.", "The onsets share the error of HSE06's gap. In our tests on crystals other than halides to which it gave 4 to 6 eV, HSE06 missed 14 measured band gaps by 0.4 eV on average, nearly always too narrow, and 28 edges of absorption by as much, either way."]}, "run_times": {"this_property": ["Our DFT code, HSE06 single point with band energies (12 atoms, 3×3×3 k-mesh, bands at 7 k-points): 97 s on 16 vCPUs (Intel Xeon).", "Our DFT code, r²SCAN single point with independent-particle optics (12 atoms, 100 k-points, 104 bands, k·p interpolation between the k-points): 84 s on 4 vCPUs (Intel Xeon).", "Our DFT code, r²SCAN single point with independent-particle optics (12 atoms, 100 k-points, 1 k-point for the optics, 40 empty bands): 28 s on 4 vCPUs (Intel Xeon).", "Together these used 33 vCPU-minutes."]}}